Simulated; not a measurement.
{"formula": "U2Co3Al", "space_group": "P6_3/mmc", "property": "electric field gradients and quadrupole couplings", "method": {"name": "r²SCAN", "program": "dft", "known_error": "In our tests on 74 crystals, none a known magnet or with a U, 83 quadrupole couplings lay typically 10% from the measured ones, but small ones can be far off, and in four salts with nearly degenerate d orbitals Fe's Mössbauer splittings were mostly 1.6 to 3 times too large."}, "notes": ["The gradients are for atoms at rest. Vzz is the tensor's principal value of largest size. A coupling is the size of eQVzz/h, for the isotope's tabulated quadrupole moment Q (Stone, IAEA, INDC(NDS)-0833, 2021).", "Spin–orbit coupling is left out, which can move the gradients at and beside U. In our tests it moved some heavy elements' by next to nothing, and Bi's in Bi₂Se₃ by over half.", "The remaining notes are on the crystal's structure and ground state.", "r²SCAN puts the magnetic metals Cr, Fe and Co too low in energy beside many of their compounds, so one that has been made can seem unstable, most of all where that element is among its competing phases.", "A partly filled 5f shell has several states in r²SCAN, and a calculation can end in one that is up to 0.1 eV per atom above the lowest, with another gap and another ranking of the magnetic orders. In our tests, r²SCAN's volumes for metals with moments on uranium ran from 4% too small to 7% too large.", "DFT can miss strong correlation in the 5f bands of uranium, so the real states at the Fermi level may be quite different.", "r²SCAN can give a metal moments that are too large, or that the real one lacks, and can choose the wrong order."], "caution": "Some of these results are doubtful; see the notes after them.", "values": {"sites": {"U": {"Vzz_1e21_V_per_m2": null}, "Co": {"Vzz_1e21_V_per_m2": -1.77, "asymmetry": 0.43, "isotope": "59Co", "quadrupole_coupling_size_MHz": 18.0, "highest_NQR_line_MHz": 3.79}, "Al": {"Vzz_1e21_V_per_m2": -0.99, "asymmetry": 0.05, "Vzz_axis": "along c", "isotope": "27Al", "quadrupole_coupling_size_MHz": 3.5, "highest_NQR_line_MHz": 1.05}}}, "structure": {"cell": {"a": 5.203, "c": 7.462}, "sites": [["U", "4f", "1/3", "2/3", 0.073], ["Co", "6h", 0.828, 0.656, 0.25], ["Al", "2a", 0, 0, 0]], "relaxed_in": "r²SCAN", "starting_structure": "a calculated one from the Materials Project"}, "ground_state": {"method": "r²SCAN", "program": "dft", "energy_above_hull_meV_per_atom": 51, "magnetic_order": "antiferromagnetic"}, "notes_on_the_results": {"notes": ["In 10²¹ V/m², Vzz comes out as +24.8 (asymmetry 0.04) at U. That isn't given as a value, since the f shell may be partly filled, and this calculation can't be relied on for which of its orbitals are filled.", "Among the atoms of Al, Vzz lies along 2 different directions.", "By Löwdin's projections, Al's p orbital along the axis of Vzz holds 0.83 electrons, and the two across it 0.72 each on average. These counts move charge from anions to cations, so they compare only between sites with like neighbours, and to about 0.03 electron. In our tests an imbalance of under 0.2 electron followed the gradient poorly.", "At Co, a coarser mesh of k-points may change the gradient by up to a quarter, or by 0.04 × 10²¹ V/m² where it is small.", "The gradients are those of the magnetic state, whose order, uneven filling of the orbitals or slight distortion can give a site a gradient or an asymmetry that the structure's symmetry forbids. Where it makes a site's atoms differ, the largest is given. Vzz runs from −1.77 to −1.69 at Co. An NQR line leaves out the hyperfine field of that order, which would split it.", "The remaining notes are on the crystal's structure and ground state.", "The ground state's moments on uranium are the spins alone, without the orbital moments that spin–orbit coupling brings. The real moments on uranium, and their order, may be quite different, and in many such metals they vanish."]}, "run_times": {"this_property": ["r²SCAN single point with electric field gradients, 2 runs (24 atoms, spin-polarised): 4.5 min (280 k-points) and 7.8 min (540 k-points) on 16 vCPUs (AMD EPYC).", "r²SCAN single point (24 atoms, 350 k-points, spin-polarised): 6.7 min on 16 vCPUs (AMD EPYC).", "Together these used 5.1 vCPU-hours."]}}